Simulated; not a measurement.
{"formula": "Ba3H5I", "space_group": "Cmcm", "property": "band gap", "method": {"name": "HSE06, without phonons or spin–orbit coupling, but for the values that name the coupling", "program": "dft", "known_error": "In our tests on 150 semiconductors to which it gave 1 to 4 eV, HSE06 missed the measured gap by 0.3 eV on average, and was up to about 1 eV too narrow in ionic ones."}, "notes": ["HSE06's band edges were sought on its k-mesh, at points where the ground state's bands lie at or near their edges, and where its own levels pointed to a narrower gap. So a place that symmetry doesn't fix is usually taken from those bands, and is only rough.", "The change that spin–orbit coupling makes to the gap is from HSE06 made self-consistent with it.", "Coordinates of k are in the reciprocal axes of the conventional cell."], "values": {"band_gap_eV": 3.47, "gap_type": "indirect", "valence_top_at": "zone-boundary point k = (0, 1, 0)", "conduction_bottom_at": "near k = (0.3, 0.02, 0.01)", "least_direct_gap_eV": 3.64, "least_direct_gap_at": "zone-boundary point k = (0, 1, 0)", "band_gap_with_spin_orbit_eV": 3.47, "least_direct_gap_with_spin_orbit_eV": 3.64}, "structure": {"cell": {"a": 4.371, "b": 14.121, "c": 12.807}, "sites": [["Ba", "4c", 0, 0.0897, 0.25], ["Ba", "8f", 0, 0.3762, 0.0351], ["H", "4a", 0, 0, 0], ["H", "8f", 0, 0.1911, 0.0648], ["H", "8f", 0, 0.4617, 0.6443], ["I", "4c", 0, 0.8138, 0.25]], "relaxed_in": "r²SCAN", "starting_structure": "a calculated one from the Alexandria database"}, "ground_state": {"method": "r²SCAN", "program": "dft", "energy_above_hull_meV_per_atom": 11, "band_gap_eV": 2.99, "band_gap_with_spin_orbit_eV": 2.99, "magnetic_order": "none"}, "run_times": {"this_property": ["HSE06 single point with band energies, 2 runs (18 atoms): 20 s (24 k-points, bands at 6 k-points) and 22 s (12 k-points, bands at 1 k-point) on 16 vCPUs (AMD EPYC).", "HSE06+SOC single point with band energies (18 atoms, 12 k-points, bands at 1 k-point): 47 s on 16 vCPUs (AMD EPYC).", "Together these used 24 vCPU-minutes."]}}